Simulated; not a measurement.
{"property": "adsorption energy", "adsorbate": "EtOH", "adsorbate_name": "ethanol", "adsorbate_formula": "C2H6O", "surface": "bare monoclinic WO₃(001)", "series": ["Adsorption of water and the alcohols, ROH, on bare monoclinic WO₃(001), changing the group R", "Adsorption of ethyl compounds, EtX, on bare monoclinic WO₃(001), changing the head group X", "Adsorption of EtOH on bare oxides, changing the oxide"], "definition": "The energy of the slab with one adsorbate, less those of the relaxed clean slab and the free adsorbate, so that a negative one means binding. It has no zero-point, thermal or spin–orbit term.", "method": "Plane-wave PAW DFT, with a dipole correction and Gaussian smearing of 0.01 eV, extrapolated to none. r²SCAN+rVV10 relaxed the slabs at a cutoff of 570 eV with a shifted 2×2 mesh. rev-vdW-DF2, RPBE-D3, HSE06-D3 and ωB97M-V are self-consistent single points on those structures, at 510 eV (570 for ωB97M-V). D3 is the dftd3 library's, with zero damping for RPBE and Becke–Johnson damping for HSE06. The free adsorbate is in a box, at Γ, relaxed from a conformer that the learned potential OrbMol chose. The DFT code's cutoffs are the middle of a smooth edge, and its single points have its search for lower electronic states. The slab's runs have no spin, and that with the adsorbate was tested for a magnetic state.", "slab": "The slab was cut from the bulk crystal, with 4 layers of octahedra, of which the lowest 2 are held. Half of the outer W keep their upright O. Its back is bare and relaxed. Its cell has 96 O and 32 W, and one adsorbate on one side, which is 0.92 per nm².", "search": "The learned potential PET-MAD with D3 proposed poses from 80 starts and 48 further moves. DFT took a few steps in 10 trials, and went on to relax 4. The search was for the whole molecule, and didn't look for its reactions, whose products may lie much lower. Starts were put in contact, so a barrier may lie between the gas and a structure here.", "known_errors": "Against 25 measured energies of small molecules on bare MgO, TiO₂ and ZnO, r²SCAN+rVV10 passed our check. It missed them by 0.12 eV on average (20% of their mean), always binding too strongly, and changes between like cases by 0.08 eV (23%). The other methods' errors in the energies were 9% in rev-vdW-DF2, 17% in RPBE-D3, 24% in HSE06-D3 and 19% in ωB97M-V. In 76 adsorptions of molecules on silicon and, less often, its oxide and nitride, mostly weak ones, the mean differences from our values corrected to CCSD(T) were 8% (0.05 eV) for r²SCAN+rVV10, 10% for rev-vdW-DF2, 12% for ωB97M-V, 15% for RPBE-D3 and 17% for HSE06-D3. In 70 random cases, two searches that were at least as thorough as this one differed by over 0.05 eV in five (by up to 1.2 eV, or about 50%), and in a sixth only one of them found a minimum with the molecule whole. So a lower structure is missed in a few per cent or more. In 25 cases, 1.3 to 2 times the area moved the energy by 0.02 eV on average (1%), and 0.19 at most. In 27 cases on nine crystalline faces, a slab half as thick again moved it by 0.01 eV on average (1%) and 0.08 at most, but on rutile TiO₂(110) the thickness moved it by up to 0.3 eV (12%).", "notes": ["The crystal's relaxed lattice is up to 2.5% from the measured one (Acta Cryst. B 25, 1420), and the slab's W planes lie 3 to 4% further apart than in that relaxed crystal."], "adsorption_energy_eV": {"r²SCAN+rVV10": -1.46, "rev-vdW-DF2": -1.25, "RPBE-D3": -0.97, "HSE06-D3": -1.21, "ωB97M-V": -1.43}, "agreement": "The 5 functionals agree on the sign. They span 0.49 eV, or 34% of r²SCAN+rVV10's value.", "log10_of_the_desorption_rate_per_s": {"about": "Only an estimate, which takes the binding energy for the barrier. Its prefactor of 1e16 per second is assumed, and could be off by two or three powers of ten. Each 0.1 eV of error in the energy is about another, and r²SCAN+rVV10 mostly binds too strongly, so the true rate is probably higher, and may lie outside the range. A reaction may come first.", "150 °C": {"r²SCAN+rVV10": -1, "range_over_the_functionals": [-1, 4]}, "300 °C": {"r²SCAN+rVV10": 3, "range_over_the_functionals": [3, 7]}}, "in_r²SCAN+rVV10": {"geometry": {"about": "A bond here is a distance within 0.4 Å of the sum of two covalent radii, or 0.3 Å with H.", "binding": "Its O is bonded to 1 W of the surface. It donates 1 hydrogen bond.", "bonds_to_the_surface": {"adsorbate O (which had bonds to 1 C and 1 H) to surface W (which had bonds to 5 O)": {"ang": [2.25], "bond_index_ICOBI": [0.27]}}, "hydrogen_bonds_ang": [{"adsorbate O–H···O": 1.9}], "height_of_its_lowest_O_over_the_outermost_O_ang": -0.15, "its_most_changed_bonds_free_and_adsorbed_ang": {"C–O": [[1.426, 1.454]], "O–H": [[0.96, 0.974]], "C–H": [[1.098, 1.088], [1.098, 1.091], [1.091, 1.092], [1.09, 1.091]]}, "angles_free_and_adsorbed_deg": {"at its bonded O": [[108.3], [112.0]]}, "largest_move_in_the_slab_but_for_H_ang": {"O": 0.2}, "shortest_distance_to_its_periodic_images_ang": 7.29}, "parts_of_the_energy_eV": {"straining_the_slab": 0.27, "straining_the_adsorbate": 0.07, "joining_the_two_in_those_shapes": -1.8}, "rVV10's_term_within_the_whole_eV": -0.34, "bader_charges_e": {"net_on_the_adsorbate's_atoms": 0.08, "at_its_closest_bonds_before_and_after": {"adsorbate O (which had bonds to 1 C and 1 H)": [-1.11, -1.19], "surface W (which had bonds to 5 O)": [3.13, 3.18]}}, "dipole_of_the_free_adsorbate_debye": 1.54, "shift_of_the_vacuum_level_on_adsorption_eV": -0.74, "structure": {"about": "In Å, from the slab's nearest atom, with z along the outward normal.", "cell_ang": [[10.416, 0.0, 0.0], [-0.042, 10.416, 0.0], [0.0, 0.0, 37.0]], "adsorbate": ["C -3.76 -2.09 1.52", "C -2.51 -2.76 1.02", "O -1.93 -2.05 -0.11", "H -4.52 -2.06 0.74", "H -3.57 -1.07 1.84", "H -4.16 -2.65 2.36", "H -1.73 -2.82 1.79", "H -2.70 -3.77 0.67", "H -1.34 -1.34 0.18"], "nearest_atoms_of_the_slab": ["O 0.00 0.00 0.00", "W -2.48 -2.10 -2.29", "O -1.04 -0.94 -2.33", "O -3.85 -3.30 -1.63", "O -5.37 0.41 0.08", "O -1.32 -3.61 -2.24", "O -0.23 -4.73 0.04", "O -5.03 -5.09 0.06", "O -3.65 -0.69 -1.78", "W 0.17 0.44 -1.64", "W -5.01 -4.76 -1.60", "O -6.54 -3.57 -1.68", "O -6.26 -1.00 -2.12", "O -1.37 1.62 -1.73", "W -5.10 0.51 -1.59", "O -3.60 -5.95 -2.11", "W 0.11 -4.70 -1.62", "O 1.31 -3.25 -1.66", "O 1.59 -0.74 -2.11"]}}, "orbital_levels_from_the_vacuum_eV": {"about": "A thin slab's edges differ from a thick crystal's, and may be those of either face. An empty level within 1.2 eV of the vacuum is left out.", "r²SCAN+rVV10": {"clean_slab_over_the_whole_zone": {"highest_filled": -8.24, "lowest_empty": -6.9}, "free_adsorbate": {"highest_filled": -6.51}, "clean_slab_on_the_mesh": {"highest_filled": -8.37, "lowest_empty": -6.31}, "with_the_adsorbate_on_the_mesh": {"highest_filled": -7.64, "lowest_empty": -5.58, "shares_of_those_on_the_adsorbate": [0.0, 0.0]}}, "HSE06": {"clean_slab_over_the_whole_zone": {"highest_filled": -8.99, "lowest_empty": -6.78}, "free_adsorbate": {"highest_filled": -7.46}, "clean_slab_on_the_mesh": {"highest_filled": -9.12, "lowest_empty": -6.17}, "with_the_adsorbate_on_the_mesh": {"highest_filled": -8.39, "lowest_empty": -5.43, "shares_of_those_on_the_adsorbate": [0.0, 0.0]}}}, "runs_below": "They are those on the slab with its adsorbate, and any that ran out of memory. The references' had like inputs, and are left out with their warnings. The first steps were stopped after six on purpose, which the DFT code can call a failure.", "run_times": ["search for poses with the learned potential PET-MAD-S 1.6.0 and D3 (137 atoms): 1,853 s on 16 vCPUs (AMD EPYC).", "r²SCAN+rVV10 first steps from several poses in the DFT code, 3 runs (137 atoms): 1,872 to 3,137 s each on 8 vCPUs (Intel Xeon).", "r²SCAN+rVV10 relaxation, 4 runs (137 atoms): 244 to 1,432 s each on 8 vCPUs (AMD EPYC, Intel Xeon).", "r²SCAN+rVV10 single point, 2 runs (137 atoms): 362 to 1,325 s each on 16 vCPUs (AMD EPYC, Intel Xeon).", "rev-vdW-DF2 and RPBE single points (137 atoms): 115 s on 8 vCPUs (AMD EPYC).", "HSE06 single point (137 atoms): 3,478 s on 16 vCPUs (Intel Xeon).", "run in the DFT code that needed more memory: 6,017 s on 16 vCPUs (Intel Xeon).", "ωB97M-V single point (137 atoms): 2,762 s on 32 vCPUs (Intel Xeon)."]}